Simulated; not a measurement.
{"material": "amorphous Hf₀.₆Si₀.₄O₂ on GaN", "family": "amorphous insulators on GaN and silicon carbide", "design": {"channel": "GaN", "host": "Hf", "guest": "Si", "share": 0.4, "nitrogen": 0}, "what": "one periodic stack of amorphous Hf₀.₆Si₀.₄O₂ and GaN(0001), with two interfaces", "formula": "Ga120Hf22H18N120O83Si15", "method": "Quenched from the melt with the learned potential PET-MAD, and partly relaxed in r²SCAN with the channel's inner planes held. The barriers use this stack's line-up, HSE06 edges for the channel, and dielectric-dependent PBE0 edges for the vibrating glass. The channel is two mirrored halves, whose backs are capped with hydrogen and face each other across a gap.", "check_against_measurements": {"summary": "Barriers for holes were compared with 18 photoemission values from three groups, mostly of simple oxides on GaN. A change of insulator within one group's values was 0.63 eV off, against 1.03 eV for predicting no change, but among the metal oxides alone it was hardly better than predicting no change. Barriers for electrons failed the same check (1.6 eV off, no better than no change), and oxynitrides, the interface's own dipole and the other properties are unchecked.", "properties": {"barrier for holes": {"bar": "missed, with an error in a change of 0.63 eV, where 0.5 was allowed and predicting no change gives 1.03", "least_change_taken_as_resolved": "0.65 eV"}}, "failed": {"barrier for electrons": "an error in a change of 1.63 eV, against a bar of 0.50 and 1.60 for predicting no change"}}, "known_limit": "Against 12 measured cases on GaN and SiC, ten of this method's conduction edges were within about 0.8 eV, as often high as low. MgO's was about 3 eV too low, and that of an oxide of Al and Ti 1.5 eV too high. So a change in the barrier for electrons between insulators was no better than predicting none.", "caveats": ["By our own rule, a cell is partly crystallised if its cations' strongest Bragg peak is over half a perfect crystal's. Glassy ones have 0.15 to 0.4 of it, and some lie between.", "The hybrid's gaps of these glasses can miss those of real films by about 2 eV either way. Silica's is 9.9 eV against a measured 8.9 (Afanas'ev and Stesmans, 2000), and MgO's barriers on GaN are 2.3 eV for holes and 0.1 for electrons, against a measured 1.2 and 2.8 (Supardan and colleagues, 2019)."], "against_photoemission": "This very pair wasn't compared. In the check's HfO₂ on GaN, the barrier for holes is 0.31 eV above the median of 2 series of measurements (whose values span 1.3 eV). This design may miss by another amount.", "quench_ps": 13.8, "partly_crystallised": false, "strongest_bragg_peak_of_the_cations": 0.254, "barriers_ev": {"electrons": 3.072, "holes": 1.148}, "r2scan_gap_at_one_k_point_ev": 1.865, "largest_force_left_ev_angstrom": 0.072, "structure_from_learned_potential": {"lattice_angstrom": [[9.567, 5.524, 0.0], [-9.567, 5.524, 0.0], [0.0, 0.0, 46.584]], "sites_fractional": [["Ga", 0.0108, 0.5039, 0.6008], ["Ga", 0.1641, 0.8351, 0.6022], ["Ga", 0.003, 0.0035, 0.6019], ["Ga", 0.1757, 0.3343, 0.5997], ["Ga", 0.3364, 0.6695, 0.5999], ["Ga", 0.3362, 0.1696, 0.6044], ["Ga", 0.5005, 0.5022, 0.6008], ["Ga", 0.6708, 0.8339, 0.6], ["Ga", 0.5034, 0.0016, 0.6045], ["Ga", 0.6701, 0.3347, 0.6029], ["Ga", 0.8335, 0.6665, 0.5992], ["Ga", 0.8315, 0.1642, 0.6003], ["N", 0.1698, 0.672, 0.5874], ["N", 0.3365, 0.002, 0.5905], ["N", 0.1733, 0.1663, 0.5875], ["N", 0.3372, 0.5034, 0.5869], ["N", 0.5045, 0.838, 0.5889], ["N", 0.5038, 0.336, 0.5893], ["N", 0.6656, 0.6665, 0.5866], ["N", 0.8347, 0.9998, 0.5872], ["N", 0.6661, 0.1673, 0.5884], ["N", 0.8397, 0.4993, 0.5888], ["N", 0.998, 0.8352, 0.5877], ["N", 0.0037, 0.3327, 0.5888], ["Ga", 0.1668, 0.6678, 0.5459], ["Ga", 0.3343, 0.0008, 0.5476], ["Ga", 0.168, 0.166, 0.5462], ["Ga", 0.3342, 0.5005, 0.5455], ["Ga", 0.5009, 0.8349, 0.5466], ["Ga", 0.5001, 0.3331, 0.547], ["Ga", 0.666, 0.6665, 0.5455], ["Ga", 0.8339, 0.9998, 0.5459], ["Ga", 0.6658, 0.1664, 0.5467], ["Ga", 0.8338, 0.4991, 0.5465], ["Ga", 0.0001, 0.8342, 0.5462], ["Ga", 0.0004, 0.3331, 0.5463], ["N", 0.0, 0.5, 0.5328], ["N", 0.1667, 0.8333, 0.5328], ["N", 0.0, 0.0, 0.5328], ["N", 0.1667, 0.3333, 0.5328], ["N", 0.3333, 0.6667, 0.5328], ["N", 0.3333, 0.1667, 0.5328], ["N", 0.5, 0.5, 0.5328], ["N", 0.6667, 0.8333, 0.5328], ["N", 0.5, 0.0, 0.5328], ["N", 0.6667, 0.3333, 0.5328], ["N", 0.8333, 0.6667, 0.5328], ["N", 0.8333, 0.1667, 0.5328], ["Ga", 0.0, 0.5, 0.4908], ["Ga", 0.1667, 0.8333, 0.4908], ["Ga", 0.0, 0.0, 0.4908], ["Ga", 0.1667, 0.3333, 0.4908], ["Ga", 0.3333, 0.6667, 0.4908], ["Ga", 0.3333, 0.1667, 0.4908], ["Ga", 0.5, 0.5, 0.4908], ["Ga", 0.6667, 0.8333, 0.4908], ["Ga", 0.5, 0.0, 0.4908], ["Ga", 0.6667, 0.3333, 0.4908], ["Ga", 0.8333, 0.6667, 0.4908], ["Ga", 0.8333, 0.1667, 0.4908], ["N", 0.1667, 0.6667, 0.4771], ["N", 0.3333, 1.0, 0.4771], ["N", 0.1667, 0.1667, 0.4771], ["N", 0.3333, 0.5, 0.4771], ["N", 0.5, 0.8333, 0.4771], ["N", 0.5, 0.3333, 0.4771], ["N", 0.6667, 0.6667, 0.4771], ["N", 0.8333, 1.0, 0.4771], ["N", 0.6667, 0.1667, 0.4771], ["N", 0.8333, 0.5, 0.4771], ["N", 0.0, 0.8333, 0.4771], ["N", 1.0, 0.3333, 0.4771], ["Ga", 0.1667, 0.6667, 0.435], ["Ga", 0.3333, 1.0, 0.435], ["Ga", 0.1667, 0.1667, 0.435], ["Ga", 0.3333, 0.5, 0.435], ["Ga", 0.5, 0.8333, 0.435], ["Ga", 0.5, 0.3333, 0.435], ["Ga", 0.6667, 0.6667, 0.435], ["Ga", 0.8333, 1.0, 0.435], ["Ga", 0.6667, 0.1667, 0.435], ["Ga", 0.8333, 0.5, 0.435], ["Ga", 0.0, 0.8333, 0.435], ["Ga", 1.0, 0.3333, 0.435], ["N", 0.0, 0.5, 0.4213], ["N", 0.1667, 0.8333, 0.4213], ["N", 0.0, 0.0, 0.4213], ["N", 0.1667, 0.3333, 0.4213], ["N", 0.3333, 0.6667, 0.4213], ["N", 0.3333, 0.1667, 0.4213], ["N", 0.5, 0.5, 0.4213], ["N", 0.6667, 0.8333, 0.4213], ["N", 0.5, 0.0, 0.4213], ["N", 0.6667, 0.3333, 0.4213], ["N", 0.8333, 0.6667, 0.4213], ["N", 0.8333, 0.1667, 0.4213], ["Ga", 0.0, 0.5, 0.3793], ["Ga", 0.1667, 0.8333, 0.3793], ["Ga", 0.0, 0.0, 0.3793], ["Ga", 0.1667, 0.3333, 0.3793], ["Ga", 0.3333, 0.6667, 0.3793], ["Ga", 0.3333, 0.1667, 0.3793], ["Ga", 0.5, 0.5, 0.3793], ["Ga", 0.6667, 0.8333, 0.3793], ["Ga", 0.5, 0.0, 0.3793], ["Ga", 0.6667, 0.3333, 0.3793], ["Ga", 0.8333, 0.6667, 0.3793], ["Ga", 0.8333, 0.1667, 0.3793], ["N", 0.1667, 0.6667, 0.3656], ["N", 0.3333, 1.0, 0.3656], ["N", 0.1667, 0.1667, 0.3656], ["N", 0.3333, 0.5, 0.3656], ["N", 0.5, 0.8333, 0.3656], ["N", 0.5, 0.3333, 0.3656], ["N", 0.6667, 0.6667, 0.3656], ["N", 0.8333, 1.0, 0.3656], ["N", 0.6667, 0.1667, 0.3656], ["N", 0.8333, 0.5, 0.3656], ["N", 0.0, 0.8333, 0.3656], ["N", 1.0, 0.3333, 0.3656], ["H", 0.3333, 1.0, 0.3437], ["H", 0.1667, 0.1667, 0.3437], ["H", 0.3333, 0.5, 0.3437], ["H", 0.5, 0.8333, 0.3437], ["H", 0.6667, 0.6667, 0.3437], ["H", 0.6667, 0.1667, 0.3437], ["H", 0.8333, 0.5, 0.3437], ["H", 0.0, 0.8333, 0.3437], ["H", 1.0, 0.3333, 0.3437], ["Ga", 0.9997, 0.4965, 0.9995], ["Ga", 0.1733, 0.8363, 0.9982], ["Ga", 0.0019, 0.0076, 0.998], ["Ga", 0.172, 0.3368, 0.999], ["Ga", 0.3368, 0.6686, 0.0003], ["Ga", 0.3312, 0.1636, 0.0008], ["Ga", 0.5023, 0.5, 0.0015], ["Ga", 0.6676, 0.8351, 0.0072], ["Ga", 0.5032, 0.0043, 0.9991], ["Ga", 0.669, 0.3375, 0.9975], ["Ga", 0.8463, 0.6733, 0.9974], ["Ga", 0.8316, 0.1703, 0.002], ["N", 0.168, 0.6658, 0.013], ["N", 0.3351, 0.999, 0.0141], ["N", 0.1666, 0.1698, 0.0137], ["N", 0.3384, 0.503, 0.0145], ["N", 0.5013, 0.8353, 0.0145], ["N", 0.5013, 0.3334, 0.0129], ["N", 0.6734, 0.6684, 0.0121], ["N", 0.8337, 0.0024, 0.0143], ["N", 0.6624, 0.1713, 0.0145], ["N", 0.834, 0.502, 0.013], ["N", 0.0075, 0.8428, 0.0123], ["N", 0.0053, 0.3344, 0.0138], ["Ga", 0.1664, 0.6666, 0.0552], ["Ga", 0.3332, 0.9992, 0.0555], ["Ga", 0.1665, 0.1673, 0.0554], ["Ga", 0.3333, 0.4999, 0.056], ["Ga", 0.4984, 0.8338, 0.0566], ["Ga", 0.5007, 0.3323, 0.0554], ["Ga", 0.6682, 0.6653, 0.0561], ["Ga", 0.8356, 0.0021, 0.0566], ["Ga", 0.6651, 0.1675, 0.0557], ["Ga", 0.8331, 0.4996, 0.055], ["Ga", 0.0018, 0.8352, 0.0547], ["Ga", 0.0017, 0.3344, 0.0556], ["N", 0.0, 0.5, 0.0695], ["N", 0.1667, 0.8333, 0.0695], ["N", 0.0, 0.0, 0.0695], ["N", 0.1667, 0.3333, 0.0695], ["N", 0.3333, 0.6667, 0.0695], ["N", 0.3333, 0.1667, 0.0695], ["N", 0.5, 0.5, 0.0695], ["N", 0.6667, 0.8333, 0.0695], ["N", 0.5, 0.0, 0.0695], ["N", 0.6667, 0.3333, 0.0695], ["N", 0.8333, 0.6667, 0.0695], ["N", 0.8333, 0.1667, 0.0695], ["Ga", 0.0, 0.5, 0.1115], ["Ga", 0.1667, 0.8333, 0.1115], ["Ga", 0.0, 0.0, 0.1115], ["Ga", 0.1667, 0.3333, 0.1115], ["Ga", 0.3333, 0.6667, 0.1115], ["Ga", 0.3333, 0.1667, 0.1115], ["Ga", 0.5, 0.5, 0.1115], ["Ga", 0.6667, 0.8333, 0.1115], ["Ga", 0.5, 0.0, 0.1115], ["Ga", 0.6667, 0.3333, 0.1115], ["Ga", 0.8333, 0.6667, 0.1115], ["Ga", 0.8333, 0.1667, 0.1115], ["N", 0.1667, 0.6667, 0.1252], ["N", 0.3333, 1.0, 0.1252], ["N", 0.1667, 0.1667, 0.1252], ["N", 0.3333, 0.5, 0.1252], ["N", 0.5, 0.8333, 0.1252], ["N", 0.5, 0.3333, 0.1252], ["N", 0.6667, 0.6667, 0.1252], ["N", 0.8333, 1.0, 0.1252], ["N", 0.6667, 0.1667, 0.1252], ["N", 0.8333, 0.5, 0.1252], ["N", 0.0, 0.8333, 0.1252], ["N", 1.0, 0.3333, 0.1252], ["Ga", 0.1667, 0.6667, 0.1673], ["Ga", 0.3333, 1.0, 0.1673], ["Ga", 0.1667, 0.1667, 0.1673], ["Ga", 0.3333, 0.5, 0.1673], ["Ga", 0.5, 0.8333, 0.1673], ["Ga", 0.5, 0.3333, 0.1673], ["Ga", 0.6667, 0.6667, 0.1673], ["Ga", 0.8333, 1.0, 0.1673], ["Ga", 0.6667, 0.1667, 0.1673], ["Ga", 0.8333, 0.5, 0.1673], ["Ga", 0.0, 0.8333, 0.1673], ["Ga", 1.0, 0.3333, 0.1673], ["N", 0.0, 0.5, 0.181], ["N", 0.1667, 0.8333, 0.181], ["N", 0.0, 0.0, 0.181], ["N", 0.1667, 0.3333, 0.181], ["N", 0.3333, 0.6667, 0.181], ["N", 0.3333, 0.1667, 0.181], ["N", 0.5, 0.5, 0.181], ["N", 0.6667, 0.8333, 0.181], ["N", 0.5, 0.0, 0.181], ["N", 0.6667, 0.3333, 0.181], ["N", 0.8333, 0.6667, 0.181], ["N", 0.8333, 0.1667, 0.181], ["Ga", 0.0, 0.5, 0.223], ["Ga", 0.1667, 0.8333, 0.223], ["Ga", 0.0, 0.0, 0.223], ["Ga", 0.1667, 0.3333, 0.223], ["Ga", 0.3333, 0.6667, 0.223], ["Ga", 0.3333, 0.1667, 0.223], ["Ga", 0.5, 0.5, 0.223], ["Ga", 0.6667, 0.8333, 0.223], ["Ga", 0.5, 0.0, 0.223], ["Ga", 0.6667, 0.3333, 0.223], ["Ga", 0.8333, 0.6667, 0.223], ["Ga", 0.8333, 0.1667, 0.223], ["N", 0.1667, 0.6667, 0.2368], ["N", 0.3333, 1.0, 0.2368], ["N", 0.1667, 0.1667, 0.2368], ["N", 0.3333, 0.5, 0.2368], ["N", 0.5, 0.8333, 0.2368], ["N", 0.5, 0.3333, 0.2368], ["N", 0.6667, 0.6667, 0.2368], ["N", 0.8333, 1.0, 0.2368], ["N", 0.6667, 0.1667, 0.2368], ["N", 0.8333, 0.5, 0.2368], ["N", 0.0, 0.8333, 0.2368], ["N", 1.0, 0.3333, 0.2368], ["H", 0.3333, 1.0, 0.2586], ["H", 0.1667, 0.1667, 0.2586], ["H", 0.3333, 0.5, 0.2586], ["H", 0.5, 0.8333, 0.2586], ["H", 0.6667, 0.6667, 0.2586], ["H", 0.6667, 0.1667, 0.2586], ["H", 0.8333, 0.5, 0.2586], ["H", 0.0, 0.8333, 0.2586], ["H", 1.0, 0.3333, 0.2586], ["O", 0.6686, 0.5151, 0.8513], ["Hf", 0.8292, 0.3098, 0.9331], ["O", 0.0797, 0.2954, 0.7387], ["O", 0.6239, 0.7293, 0.878], ["O", 0.7747, 0.623, 0.6368], ["O", 0.5248, 0.5187, 0.8012], ["O", 0.0652, 0.7299, 0.8427], ["O", 0.8361, 0.9322, 0.9118], ["O", 0.303, 0.6027, 0.7993], ["O", 0.2024, 0.6995, 0.9092], ["O", 0.4111, 0.4695, 0.7096], ["O", 0.7505, 0.3306, 0.8512], ["Si", 0.1703, 0.1948, 0.8142], ["Hf", 0.6209, 0.6569, 0.8355], ["O", 0.9784, 0.7293, 0.8987], ["O", 0.8067, 0.2403, 0.7415], ["O", 0.3314, 0.0061, 0.9083], ["O", 0.6726, 0.1712, 0.909], ["Hf", 0.3503, 0.3585, 0.6712], ["Hf", 0.198, 0.7212, 0.7692], ["O", 0.5, 0.3506, 0.7578], ["Hf", 0.0064, 0.0911, 0.7263], ["O", 0.2591, 0.6291, 0.7406], ["Si", 0.4748, 0.359, 0.7926], ["O", 0.4699, 0.3297, 0.9162], ["O", 0.8766, 0.0754, 0.6908], ["Hf", 0.0677, 0.6123, 0.8746], ["Si", 0.6961, 0.4135, 0.8317], ["Hf", 0.4984, 0.1675, 0.6712], ["O", 0.1622, 0.0639, 0.7365], ["Si", 0.8913, 0.5591, 0.7777], ["O", 0.3124, 0.2412, 0.7961], ["Hf", 0.2232, 0.4623, 0.8334], ["O", 0.2466, 0.6229, 0.8597], ["O", 0.2067, 0.4908, 0.6816], ["O", 0.164, 0.2256, 0.6906], ["O", 0.8205, 0.5141, 0.8089], ["O", 0.9083, 0.1787, 0.9178], ["O", 0.2254, 0.8616, 0.7404], ["Si", 0.2253, 0.978, 0.7202], ["O", 0.8907, 0.6962, 0.9596], ["O", 0.3568, 0.8472, 0.7934], ["O", 0.6893, 0.5767, 0.9184], ["O", 0.3611, 0.528, 0.9143], ["Hf", 0.6841, 0.9973, 0.6686], ["O", 0.9741, 0.0447, 0.9611], ["O", 0.8007, 0.1959, 0.9659], ["O", 0.0148, 0.4079, 0.8484], ["O", 0.5661, 0.3083, 0.8114], ["O", 0.7861, 0.5387, 0.752], ["Hf", 0.3626, 0.8761, 0.9301], ["Hf", 0.9428, 0.2746, 0.7744], ["O", 0.1112, 0.1153, 0.9111], ["Hf", 0.2988, 0.1508, 0.9227], ["O", 0.8406, 0.877, 0.7253], ["O", 0.114, 0.9096, 0.6934], ["Hf", 0.9788, 0.8198, 0.8215], ["Si", 0.6926, 0.7664, 0.7101], ["O", 0.1249, 0.8383, 0.6395], ["O", 0.3243, 0.6651, 0.6384], ["O", 0.1993, 0.725, 0.6793], ["Si", 0.1981, 0.6025, 0.6604], ["Si", 0.0952, 0.7874, 0.6723], ["O", 0.079, 0.0252, 0.8144], ["Hf", 0.7169, 0.0343, 0.8959], ["O", 0.6836, 0.3287, 0.6428], ["Si", 0.9691, 0.0749, 0.9278], ["O", 0.202, 0.3379, 0.6386], ["Hf", 0.24, 0.4679, 0.7227], ["Hf", 0.8517, 0.4658, 0.6664], ["O", 0.6673, 0.3773, 0.9563], ["Hf", 0.8052, 0.7456, 0.8954], ["Si", 0.3499, 0.5122, 0.9484], ["O", 0.3682, 0.2003, 0.6441], ["O", 0.3053, 0.1359, 0.9628], ["O", 0.6789, 0.8113, 0.6408], ["O", 0.9152, 0.3398, 0.686], ["O", 0.4146, 0.5388, 0.8513], ["O", 0.9415, 0.6576, 0.6786], ["O", 0.8045, 0.1263, 0.8598], ["O", 0.528, 0.0158, 0.6449], ["O", 0.7422, 0.3944, 0.7048], ["O", 0.1887, 0.8099, 0.9589], ["Hf", 0.6099, 0.4677, 0.7274], ["O", 0.3692, 0.6581, 0.9613], ["O", 0.8253, 0.143, 0.6397], ["Si", 0.6638, 0.6597, 0.6513], ["O", 0.7872, 0.768, 0.8001], ["O", 0.6571, 0.1371, 0.6926], ["O", 0.5078, 0.8692, 0.901], ["O", 0.8445, 0.7902, 0.8526], ["O", 0.5574, 0.8141, 0.7738], ["O", 0.6905, 0.6583, 0.6857], ["Si", 0.8548, 0.2724, 0.843], ["Si", 0.7863, 0.2729, 0.7098], ["O", 0.204, 0.2753, 0.8444], ["O", 0.0113, 0.0487, 0.6393], ["O", 0.6121, 0.8389, 0.6963], ["O", 0.2157, 0.3731, 0.9602], ["O", 0.3716, 0.0659, 0.7024], ["O", 0.4922, 0.9748, 0.9611], ["O", 0.1062, 0.2892, 0.7983], ["O", 0.9363, 0.4797, 0.906], ["O", 0.8894, 0.0591, 0.7636], ["O", 0.5132, 0.3432, 0.6877], ["Hf", 0.7432, 0.8473, 0.7678], ["O", 0.6314, 0.6649, 0.738], ["Si", 0.5866, 0.4431, 0.9369], ["Si", 0.4422, 0.7656, 0.8004], ["Hf", 0.0174, 0.1998, 0.6603], ["O", 0.0138, 0.7261, 0.7825], ["O", 0.5384, 0.7912, 0.8281], ["O", 0.0394, 0.5179, 0.6421], ["O", 0.8332, 0.2364, 0.8089], ["Hf", 0.0185, 0.6582, 0.9369], ["O", 0.9968, 0.4944, 0.7714], ["Hf", 0.4199, 0.6678, 0.8837], ["O", 0.5065, 0.5293, 0.6423], ["O", 0.4945, 0.4968, 0.9594], ["O", 0.9801, 0.4861, 0.9601]]}, "structure_after_r2scan": {"lattice_angstrom": [[9.567, 5.524, 0.0], [-9.567, 5.524, 0.0], [0.0, 0.0, 46.584]], "sites_fractional": [["Ga", 0.0074, 0.5011, 0.6012], ["Ga", 0.1607, 0.8322, 0.6027], ["Ga", 0.0007, 0.0016, 0.6028], ["Ga", 0.1728, 0.3316, 0.6003], ["Ga", 0.3334, 0.6662, 0.6008], ["Ga", 0.3331, 0.166, 0.6044], ["Ga", 0.4976, 0.4987, 0.601], ["Ga", 0.6687, 0.8308, 0.6006], ["Ga", 0.5007, 0.9983, 0.6048], ["Ga", 0.6663, 0.3309, 0.6034], ["Ga", 0.8321, 0.6642, 0.6], ["Ga", 0.8285, 0.161, 0.6009], ["N", 0.1674, 0.6694, 0.5879], ["N", 0.3335, 0.9985, 0.5907], ["N", 0.1707, 0.164, 0.5877], ["N", 0.3348, 0.5008, 0.5872], ["N", 0.502, 0.8342, 0.5893], ["N", 0.5009, 0.3329, 0.5894], ["N", 0.6638, 0.6635, 0.587], ["N", 0.8321, 0.997, 0.5876], ["N", 0.6635, 0.1646, 0.5886], ["N", 0.8367, 0.4967, 0.5891], ["N", 0.9957, 0.8335, 0.588], ["N", 0.001, 0.3303, 0.5891], ["Ga", 0.1667, 0.6676, 0.5463], ["Ga", 0.3337, 0.0002, 0.5477], ["Ga", 0.1675, 0.1657, 0.5465], ["Ga", 0.3338, 0.5002, 0.5458], ["Ga", 0.5006, 0.8344, 0.5469], ["Ga", 0.4998, 0.3328, 0.5471], ["Ga", 0.666, 0.6664, 0.5457], ["Ga", 0.8337, 0.9995, 0.5462], ["Ga", 0.6656, 0.1661, 0.5468], ["Ga", 0.8335, 0.4989, 0.5467], ["Ga", 0.9997, 0.8341, 0.5465], ["Ga", 0.0001, 0.3328, 0.5466], ["N", 0.0, 0.5, 0.5328], ["N", 0.1667, 0.8333, 0.5328], ["N", 0.0, 0.0, 0.5328], ["N", 0.1667, 0.3333, 0.5328], ["N", 0.3333, 0.6667, 0.5328], ["N", 0.3333, 0.1667, 0.5328], ["N", 0.5, 0.5, 0.5328], ["N", 0.6667, 0.8333, 0.5328], ["N", 0.5, 0.0, 0.5328], ["N", 0.6667, 0.3333, 0.5328], ["N", 0.8333, 0.6667, 0.5328], ["N", 0.8333, 0.1667, 0.5328], ["Ga", 0.0, 0.5, 0.4908], ["Ga", 0.1667, 0.8333, 0.4908], ["Ga", 0.0, 0.0, 0.4908], ["Ga", 0.1667, 0.3333, 0.4908], ["Ga", 0.3333, 0.6667, 0.4908], ["Ga", 0.3333, 0.1667, 0.4908], ["Ga", 0.5, 0.5, 0.4908], ["Ga", 0.6667, 0.8333, 0.4908], ["Ga", 0.5, 0.0, 0.4908], ["Ga", 0.6667, 0.3333, 0.4908], ["Ga", 0.8333, 0.6667, 0.4908], ["Ga", 0.8333, 0.1667, 0.4908], ["N", 0.1667, 0.6667, 0.4771], ["N", 0.3333, 1.0, 0.4771], ["N", 0.1667, 0.1667, 0.4771], ["N", 0.3333, 0.5, 0.4771], ["N", 0.5, 0.8333, 0.4771], ["N", 0.5, 0.3333, 0.4771], ["N", 0.6667, 0.6667, 0.4771], ["N", 0.8333, 1.0, 0.4771], ["N", 0.6667, 0.1667, 0.4771], ["N", 0.8333, 0.5, 0.4771], ["N", 0.0, 0.8333, 0.4771], ["N", 1.0, 0.3333, 0.4771], ["Ga", 0.1667, 0.6667, 0.435], ["Ga", 0.3333, 1.0, 0.435], ["Ga", 0.1667, 0.1667, 0.435], ["Ga", 0.3333, 0.5, 0.435], ["Ga", 0.5, 0.8333, 0.435], ["Ga", 0.5, 0.3333, 0.435], ["Ga", 0.6667, 0.6667, 0.435], ["Ga", 0.8333, 1.0, 0.435], ["Ga", 0.6667, 0.1667, 0.435], ["Ga", 0.8333, 0.5, 0.435], ["Ga", 0.0, 0.8333, 0.435], ["Ga", 1.0, 0.3333, 0.435], ["N", 0.0, 0.5, 0.4213], ["N", 0.1667, 0.8333, 0.4213], ["N", 0.0, 0.0, 0.4213], ["N", 0.1667, 0.3333, 0.4213], ["N", 0.3333, 0.6667, 0.4213], ["N", 0.3333, 0.1667, 0.4213], ["N", 0.5, 0.5, 0.4213], ["N", 0.6667, 0.8333, 0.4213], ["N", 0.5, 0.0, 0.4213], ["N", 0.6667, 0.3333, 0.4213], ["N", 0.8333, 0.6667, 0.4213], ["N", 0.8333, 0.1667, 0.4213], ["Ga", 0.0, 0.5, 0.3793], ["Ga", 0.1667, 0.8333, 0.3793], ["Ga", 0.0, 0.0, 0.3793], ["Ga", 0.1667, 0.3333, 0.3793], ["Ga", 0.3333, 0.6667, 0.3793], ["Ga", 0.3333, 0.1667, 0.3793], ["Ga", 0.5, 0.5, 0.3793], ["Ga", 0.6667, 0.8333, 0.3793], ["Ga", 0.5, 0.0, 0.3793], ["Ga", 0.6667, 0.3333, 0.3793], ["Ga", 0.8333, 0.6667, 0.3793], ["Ga", 0.8333, 0.1667, 0.3793], ["N", 0.1667, 0.6667, 0.3656], ["N", 0.3333, 1.0, 0.3656], ["N", 0.1667, 0.1667, 0.3656], ["N", 0.3333, 0.5, 0.3656], ["N", 0.5, 0.8333, 0.3656], ["N", 0.5, 0.3333, 0.3656], ["N", 0.6667, 0.6667, 0.3656], ["N", 0.8333, 1.0, 0.3656], ["N", 0.6667, 0.1667, 0.3656], ["N", 0.8333, 0.5, 0.3656], ["N", 0.0, 0.8333, 0.3656], ["N", 1.0, 0.3333, 0.3656], ["H", 0.3333, 1.0, 0.3437], ["H", 0.1667, 0.1667, 0.3437], ["H", 0.3333, 0.5, 0.3437], ["H", 0.5, 0.8333, 0.3437], ["H", 0.6667, 0.6667, 0.3437], ["H", 0.6667, 0.1667, 0.3437], ["H", 0.8333, 0.5, 0.3437], ["H", 0.0, 0.8333, 0.3437], ["H", 1.0, 0.3333, 0.3437], ["Ga", 0.997, 0.4955, 0.9995], ["Ga", 0.1707, 0.8348, 0.9983], ["Ga", 0.9998, 0.0058, 0.9982], ["Ga", 0.1699, 0.3369, 0.9993], ["Ga", 0.3348, 0.6682, 0.0006], ["Ga", 0.3284, 0.1621, 0.0005], ["Ga", 0.4994, 0.4991, 0.0014], ["Ga", 0.6666, 0.8349, 0.0067], ["Ga", 0.5015, 0.0031, 0.9994], ["Ga", 0.6656, 0.3365, 0.9979], ["Ga", 0.8439, 0.6715, 0.998], ["Ga", 0.8297, 0.1695, 0.0024], ["N", 0.1658, 0.6647, 0.0132], ["N", 0.333, 0.9981, 0.0141], ["N", 0.1643, 0.1692, 0.0136], ["N", 0.3367, 0.5027, 0.0147], ["N", 0.5001, 0.8342, 0.0147], ["N", 0.4975, 0.3323, 0.0132], ["N", 0.6711, 0.6674, 0.0123], ["N", 0.8324, 0.0018, 0.0146], ["N", 0.6605, 0.1708, 0.0148], ["N", 0.8321, 0.5005, 0.0134], ["N", 0.006, 0.8418, 0.0127], ["N", 0.0035, 0.3341, 0.0141], ["Ga", 0.1659, 0.6664, 0.0551], ["Ga", 0.3329, 0.9991, 0.0553], ["Ga", 0.1662, 0.1672, 0.0552], ["Ga", 0.333, 0.4999, 0.0559], ["Ga", 0.4984, 0.8338, 0.0565], ["Ga", 0.5, 0.3321, 0.0553], ["Ga", 0.6679, 0.6652, 0.0559], ["Ga", 0.8353, 0.0019, 0.0565], ["Ga", 0.6646, 0.1675, 0.0557], ["Ga", 0.8328, 0.4994, 0.055], ["Ga", 0.0018, 0.8352, 0.0547], ["Ga", 0.0016, 0.3345, 0.0556], ["N", 0.0, 0.5, 0.0695], ["N", 0.1667, 0.8333, 0.0695], ["N", 0.0, 0.0, 0.0695], ["N", 0.1667, 0.3333, 0.0695], ["N", 0.3333, 0.6667, 0.0695], ["N", 0.3333, 0.1667, 0.0695], ["N", 0.5, 0.5, 0.0695], ["N", 0.6667, 0.8333, 0.0695], ["N", 0.5, 0.0, 0.0695], ["N", 0.6667, 0.3333, 0.0695], ["N", 0.8333, 0.6667, 0.0695], ["N", 0.8333, 0.1667, 0.0695], ["Ga", 0.0, 0.5, 0.1115], ["Ga", 0.1667, 0.8333, 0.1115], ["Ga", 0.0, 0.0, 0.1115], ["Ga", 0.1667, 0.3333, 0.1115], ["Ga", 0.3333, 0.6667, 0.1115], ["Ga", 0.3333, 0.1667, 0.1115], ["Ga", 0.5, 0.5, 0.1115], ["Ga", 0.6667, 0.8333, 0.1115], ["Ga", 0.5, 0.0, 0.1115], ["Ga", 0.6667, 0.3333, 0.1115], ["Ga", 0.8333, 0.6667, 0.1115], ["Ga", 0.8333, 0.1667, 0.1115], ["N", 0.1667, 0.6667, 0.1252], ["N", 0.3333, 1.0, 0.1252], ["N", 0.1667, 0.1667, 0.1252], ["N", 0.3333, 0.5, 0.1252], ["N", 0.5, 0.8333, 0.1252], ["N", 0.5, 0.3333, 0.1252], ["N", 0.6667, 0.6667, 0.1252], ["N", 0.8333, 1.0, 0.1252], ["N", 0.6667, 0.1667, 0.1252], ["N", 0.8333, 0.5, 0.1252], ["N", 0.0, 0.8333, 0.1252], ["N", 1.0, 0.3333, 0.1252], ["Ga", 0.1667, 0.6667, 0.1673], ["Ga", 0.3333, 1.0, 0.1673], ["Ga", 0.1667, 0.1667, 0.1673], ["Ga", 0.3333, 0.5, 0.1673], ["Ga", 0.5, 0.8333, 0.1673], ["Ga", 0.5, 0.3333, 0.1673], ["Ga", 0.6667, 0.6667, 0.1673], ["Ga", 0.8333, 1.0, 0.1673], ["Ga", 0.6667, 0.1667, 0.1673], ["Ga", 0.8333, 0.5, 0.1673], ["Ga", 0.0, 0.8333, 0.1673], ["Ga", 1.0, 0.3333, 0.1673], ["N", 0.0, 0.5, 0.181], ["N", 0.1667, 0.8333, 0.181], ["N", 0.0, 0.0, 0.181], ["N", 0.1667, 0.3333, 0.181], ["N", 0.3333, 0.6667, 0.181], ["N", 0.3333, 0.1667, 0.181], ["N", 0.5, 0.5, 0.181], ["N", 0.6667, 0.8333, 0.181], ["N", 0.5, 0.0, 0.181], ["N", 0.6667, 0.3333, 0.181], ["N", 0.8333, 0.6667, 0.181], ["N", 0.8333, 0.1667, 0.181], ["Ga", 0.0, 0.5, 0.223], ["Ga", 0.1667, 0.8333, 0.223], ["Ga", 0.0, 0.0, 0.223], ["Ga", 0.1667, 0.3333, 0.223], ["Ga", 0.3333, 0.6667, 0.223], ["Ga", 0.3333, 0.1667, 0.223], ["Ga", 0.5, 0.5, 0.223], ["Ga", 0.6667, 0.8333, 0.223], ["Ga", 0.5, 0.0, 0.223], ["Ga", 0.6667, 0.3333, 0.223], ["Ga", 0.8333, 0.6667, 0.223], ["Ga", 0.8333, 0.1667, 0.223], ["N", 0.1667, 0.6667, 0.2368], ["N", 0.3333, 1.0, 0.2368], ["N", 0.1667, 0.1667, 0.2368], ["N", 0.3333, 0.5, 0.2368], ["N", 0.5, 0.8333, 0.2368], ["N", 0.5, 0.3333, 0.2368], ["N", 0.6667, 0.6667, 0.2368], ["N", 0.8333, 1.0, 0.2368], ["N", 0.6667, 0.1667, 0.2368], ["N", 0.8333, 0.5, 0.2368], ["N", 0.0, 0.8333, 0.2368], ["N", 1.0, 0.3333, 0.2368], ["H", 0.3333, 1.0, 0.2586], ["H", 0.1667, 0.1667, 0.2586], ["H", 0.3333, 0.5, 0.2586], ["H", 0.5, 0.8333, 0.2586], ["H", 0.6667, 0.6667, 0.2586], ["H", 0.6667, 0.1667, 0.2586], ["H", 0.8333, 0.5, 0.2586], ["H", 0.0, 0.8333, 0.2586], ["H", 1.0, 0.3333, 0.2586], ["O", 0.6404, 0.4861, 0.8506], ["Hf", 0.8363, 0.2994, 0.9323], ["O", 0.068, 0.279, 0.7395], ["O", 0.611, 0.7061, 0.8777], ["O", 0.7744, 0.6215, 0.6378], ["O", 0.5046, 0.4972, 0.8007], ["O", 0.0543, 0.7187, 0.8425], ["O", 0.8226, 0.9177, 0.912], ["O", 0.2819, 0.5838, 0.801], ["O", 0.1913, 0.6935, 0.9092], ["O", 0.4021, 0.4617, 0.7086], ["O", 0.7289, 0.308, 0.8505], ["Si", 0.1522, 0.1743, 0.8145], ["Hf", 0.6015, 0.6311, 0.8352], ["O", 0.9671, 0.7186, 0.8987], ["O", 0.7921, 0.2265, 0.7414], ["O", 0.3331, 0.9979, 0.9099], ["O", 0.6713, 0.1621, 0.9103], ["Hf", 0.3433, 0.3474, 0.6709], ["Hf", 0.1821, 0.7019, 0.7696], ["O", 0.4763, 0.3336, 0.7564], ["Hf", 0.9959, 0.0755, 0.7265], ["O", 0.2437, 0.6064, 0.7418], ["Si", 0.456, 0.3386, 0.7915], ["O", 0.4584, 0.3247, 0.9175], ["O", 0.8685, 0.066, 0.6909], ["Hf", 0.0561, 0.6023, 0.8748], ["Si", 0.677, 0.3916, 0.8305], ["Hf", 0.4861, 0.152, 0.6716], ["O", 0.153, 0.0506, 0.7374], ["Si", 0.8746, 0.5402, 0.7779], ["O", 0.2955, 0.2204, 0.7969], ["Hf", 0.2027, 0.438, 0.8343], ["O", 0.2262, 0.5988, 0.8605], ["O", 0.187, 0.479, 0.6822], ["O", 0.1568, 0.2206, 0.6913], ["O", 0.8076, 0.5016, 0.8098], ["O", 0.9074, 0.1677, 0.9176], ["O", 0.2127, 0.8454, 0.741], ["Si", 0.2151, 0.9638, 0.7209], ["O", 0.8881, 0.6927, 0.9605], ["O", 0.3336, 0.8275, 0.7954], ["O", 0.6851, 0.5696, 0.9196], ["O", 0.355, 0.5318, 0.914], ["Hf", 0.6775, 0.9881, 0.669], ["O", 0.9607, 0.0308, 0.9613], ["O", 0.7976, 0.1919, 0.9664], ["O", 0.9947, 0.3868, 0.8487], ["O", 0.5528, 0.2896, 0.8088], ["O", 0.7636, 0.5171, 0.7533], ["Hf", 0.3576, 0.8619, 0.931], ["Hf", 0.9279, 0.2559, 0.7742], ["O", 0.1008, 0.0908, 0.9117], ["Hf", 0.2936, 0.1398, 0.9225], ["O", 0.8326, 0.8624, 0.7255], ["O", 0.1047, 0.8996, 0.6939], ["Hf", 0.9628, 0.7999, 0.8207], ["Si", 0.6839, 0.7557, 0.7106], ["O", 0.1112, 0.826, 0.6398], ["O", 0.3169, 0.6529, 0.6393], ["O", 0.1941, 0.7199, 0.6794], ["Si", 0.1883, 0.5941, 0.6608], ["Si", 0.0859, 0.7776, 0.6727], ["O", 0.0591, 0.0052, 0.8144], ["Hf", 0.7067, 0.0218, 0.896], ["O", 0.6737, 0.3219, 0.6431], ["Si", 0.9595, 0.0574, 0.9276], ["O", 0.1959, 0.3327, 0.6392], ["Hf", 0.226, 0.4498, 0.7224], ["Hf", 0.8416, 0.4574, 0.6668], ["O", 0.654, 0.3748, 0.9584], ["Hf", 0.7936, 0.7325, 0.8948], ["Si", 0.3441, 0.5131, 0.9479], ["O", 0.3588, 0.1886, 0.6443], ["O", 0.2935, 0.1283, 0.9629], ["O", 0.6728, 0.8045, 0.6417], ["O", 0.9042, 0.329, 0.6864], ["O", 0.3954, 0.5138, 0.8516], ["O", 0.935, 0.6465, 0.6806], ["O", 0.7898, 0.1088, 0.8595], ["O", 0.5197, 0.0061, 0.645], ["O", 0.7328, 0.3854, 0.7051], ["O", 0.1823, 0.802, 0.9594], ["Hf", 0.5943, 0.4541, 0.7273], ["O", 0.3638, 0.6587, 0.9615], ["O", 0.818, 0.138, 0.6402], ["Si", 0.6585, 0.6527, 0.6516], ["O", 0.7676, 0.7506, 0.7998], ["O", 0.6462, 0.1261, 0.6927], ["O", 0.5024, 0.8573, 0.9016], ["O", 0.8266, 0.7612, 0.8518], ["O", 0.5435, 0.7976, 0.7796], ["O", 0.6794, 0.647, 0.6861], ["Si", 0.8367, 0.2536, 0.8423], ["Si", 0.7746, 0.2622, 0.7099], ["O", 0.1822, 0.25, 0.8452], ["O", 0.0047, 0.045, 0.6401], ["O", 0.6064, 0.8332, 0.6976], ["O", 0.2098, 0.3757, 0.9605], ["O", 0.3624, 0.0501, 0.7032], ["O", 0.4857, 0.9676, 0.9618], ["O", 0.0902, 0.2709, 0.7989], ["O", 0.9283, 0.4718, 0.9061], ["O", 0.875, 0.0433, 0.7636], ["O", 0.4994, 0.3255, 0.6888], ["Hf", 0.7246, 0.8319, 0.7684], ["O", 0.6171, 0.6546, 0.7385], ["Si", 0.5771, 0.438, 0.9378], ["Si", 0.4178, 0.7466, 0.8041], ["Hf", 0.01, 0.1971, 0.6611], ["O", 0.9968, 0.7071, 0.7821], ["O", 0.5011, 0.7667, 0.8338], ["O", 0.0306, 0.511, 0.6426], ["O", 0.8159, 0.2171, 0.8084], ["Hf", 0.011, 0.6522, 0.9369], ["O", 0.9795, 0.4756, 0.7722], ["Hf", 0.4112, 0.6616, 0.881], ["O", 0.5032, 0.5208, 0.6425], ["O", 0.4871, 0.497, 0.9596], ["O", 0.9752, 0.481, 0.9603]]}, "definitions": "The barrier for holes is the channel's valence edge less the insulator's, and that for electrons is the insulator's conduction edge less the channel's. By our own rule, the glass's valence edge passes over one filled level for every 20 anions, which in oxides usually puts it 0.2 to 0.7 eV under the highest, and with nitrogen can put it further. Its conduction edge passes over up to as many empty levels that are spread over fewer than ten atoms.", "run_times": ["r²SCAN and HSE06 on the channel's crystal (4 atoms): 11 s on 16 vCPUs (Intel Xeon).", "melt, quench and vibrations of the glass with PET-MAD, 6 runs (105 atoms): 1,187 to 1,259 s each on 4 vCPUs (Intel Xeon).", "r²SCAN relaxation of the glass in the DFT code, 6 runs (105 atoms): 178 to 429 s each on 16 vCPUs (AMD EPYC, Intel Xeon).", "levels of the glass in the DFT code, once with HSE06 and twice with dielectric-dependent PBE0, 6 runs (105 atoms): 356 to 573 s each on 16 vCPUs (AMD EPYC, Intel Xeon).", "melt and quench of the insulator on the channel with PET-MAD, 10 runs (288 atoms): 1,500 to 2,247 s each on 16 vCPUs (AMD EPYC).", "r²SCAN relaxation of the stack in the DFT code, 10 runs (378 atoms): 423 to 1,807 s each on 16 vCPUs (AMD EPYC, Intel Xeon)."]}